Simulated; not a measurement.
{"property": "how strain changes a hop's barrier", "host": "θ-Al2O3", "formula": "Al2O3", "defect": "an interstitial Sb", "symbol": "Sb_i", "method": "Plane-wave PAW DFT, in a supercell of 190 sites with one k-point away from Γ, Gaussian smearing of 0.01 eV and no symmetry, at 0 K and without vibrations, dispersion or spin–orbit coupling. The starts are the lowest form and the highest saddle of the lowest path for long-range travel that a search with elastic bands had found in r²SCAN, without strain and with an older build. r²SCAN relaxed the atoms to 0.005 eV/Å without strain, and to 0.01 at each strain of the series. The saddle, to twice those forces, came from a minimum-mode search that tested its curvature and order once but not its ends, and was mostly followed by relaxations across that mode and our own Newton steps along it. HSE06 and PBEsol each moved the atoms again, without strain. Each method has its own lattice and elastic constants, and its cutoff's middle is 570 eV in r²SCAN, 510 eV in HSE06 and 510 eV in PBEsol. Each relaxed cell was searched for lower electronic states. A strained one starts from the unstrained structure and magnetic order, so another form may come lower under strain. Dipoles come from the stress less the perfect supercell's, averaged over the defect's own symmetry. Charged formation energies have Kumagai and Oba's correction, with r²SCAN's static permittivity and its slope in the strain. Their dipoles take the band edge's own slope, in place of the program's estimated offset. A barrier is a plain difference of energies.", "known_error": "This kind missed its check against measurements. The main methods missed five measured migration volumes, all small, by 93% of their mean size on average. Only one was in a host with a gap, germanium, where r²SCAN has the right sign but over twice the size. No saddle's anisotropy was checked. A migration volume can depend on the supercell's size, mostly in oxides and Ge. In r²SCAN a larger supercell changed 13 of 77 migration volumes by over 10% and 0.5 Å³, with a median of 19% among those. Ten of them were among the 32 in oxides, and two among the five in Ge.", "definitions": "Strain and stress are positive in tension. The conventional cell's a lies along x and its b in the plane of x and y, and tensors are listed as xx, yy, zz, yz, xz and xy. The elastic dipole is minus the formation energy's slope in the strain, with the atoms' chemical potentials fixed. The relaxation volume is that energy's slope in the pressure, where 1 Å³ is 6.24 meV/GPa. It's the crystal's change of volume at a fixed number of sites. An atom's listed neighbours are only its nearest, and may leave out bonds that are over about a tenth longer. A charged defect's values depend on where its electrons go, and have the Fermi level tied to the valence band's top unless they name the conduction band. Where a strain splits either edge, dipoles and slopes take its mean. The barrier is the saddle's energy over the lowest form's, which needn't lie beside it, and leaves out the defect's formation. The migration dipole is the saddle's less the mean over the lowest form's orientations, and a positive migration volume means that pressure raises the barrier. Under biaxial strain the crystal is a film on the named plane with a free face, and under uniaxial stress a bar along the named direction with free sides, both by linear elasticity.", "notes": ["This charge needn't be the stable one at a given Fermi level.", "Without strain, one such path runs only along one line, or any equivalent one, and the search found none as low that spreads further."], "host_crystal": {"space_group": "C2/m", "a_b_c_Å": {"r²SCAN": [11.809, 2.91, 5.621], "HSE06": [11.802, 2.908, 5.615], "PBEsol": [11.814, 2.919, 5.635]}, "β_in_r²SCAN_degrees": 104.1, "volume_per_atom_Å3": {"r²SCAN": 9.37, "HSE06": 9.35, "PBEsol": 9.42}, "bulk_modulus_GPa": {"r²SCAN": 203, "HSE06": 203, "PBEsol": 190}, "elastic_constants_in_r²SCAN_GPa": {"C11": 298, "C12": 123, "C13": 147, "C15": -30, "C22": 428, "C23": 71, "C25": 16, "C33": 444, "C35": 17, "C44": 83, "C46": 23, "C55": 113, "C66": 133}, "band_gap_eV": {"r²SCAN": 5.57, "HSE06": 6.6, "PBEsol": 4.55}, "gap_under_pressure_meV_per_GPa": {"r²SCAN": 44.9, "HSE06": 45.4, "PBEsol": 44.9}}, "lowest_form": {"charge": -1, "net_spin_μB": 0, "structure_in_r²SCAN": {"point_group_within_0.1_Å": "1", "in_words": "One Sb lies between the sites, with 1 O at 1.99 Å, 1 Al at 2.39 Å, 2 Al at 2.56 to 2.60 Å and 1 Al at 2.85 Å. One O lies between the sites, with 2 Al at 1.82 Å, 1 Sb at 1.99 Å and 1 Al at 2.07 Å. A site of O, which in the perfect crystal has 3 neighbours at a mean 1.83 Å, is empty, with 2 Al at 2.12 to 2.16 Å and 1 Al at 2.58 Å from its middle. The host's other largest moves are Al by 0.83 Å, O by 0.47 Å, O by 0.43 Å and Al by 0.36 Å.", "nearest_atoms_Å": ["O -0.81 0.01 0.54", "Sb 0.83 -0.04 -0.58", "Al -0.49 1.59 1.40", "Al -0.51 -1.56 1.42", "Al -2.88 0.02 0.58", "Al -0.64 0.04 -2.47", "O 2.83 -1.40 -1.30", "Al 2.70 -1.37 0.55", "O 2.79 1.47 -1.30", "Al 2.69 1.41 0.53", "Al 2.99 0.04 -2.50"]}, "Bader_charges_and_volumes_in_r²SCAN": "Sb -0.70 e and 23.5 Å³; O -1.62 e and 10.9 Å³; the perfect host's Al +2.59 e and 3.3 Å³; the perfect host's O -1.73 e and 13.4 Å³", "elastic_dipole_eV": {"r²SCAN": [38.6, 21.4, 60.6, -1.1, -13.7, -0.3], "HSE06": [37.7, 20.6, 59.9, -1.0, -13.8, -0.3], "PBEsol": [35.9, 19.1, 54.7, -0.7, -12.6, -0.3]}, "relaxation_volume_Å3": {"r²SCAN": 30.5, "HSE06": 29.8, "PBEsol": 29.3}, "relaxation_volume_with_the_Fermi_level_at_the_conduction_band_Å3": {"r²SCAN": 23.3, "HSE06": 22.6, "PBEsol": 22.1}}, "saddle": {"charge": -1, "net_spin_μB": 0, "structure_in_r²SCAN": {"point_group_within_0.1_Å": "-1", "in_words": "One Sb lies between the sites, with 2 O at 2.12 Å, 2 Al at 2.39 Å and 4 Al at 2.75 to 2.82 Å. One O has 2 Al at 1.80 to 1.81 Å and 1 Sb at 2.12 Å, and lies 0.69 Å from a site of O, which in the perfect crystal has 3 neighbours at a mean 1.83 Å. The host's other largest moves are O by 0.68 Å, Al by 0.45 Å, Al by 0.45 Å and Al by 0.41 Å.", "nearest_atoms_Å": ["O -0.89 0.32 0.47", "Sb 0.89 -0.32 -0.47", "Al -0.71 1.88 1.36", "Al -0.90 -1.15 1.53", "O 2.68 -0.95 -1.42", "Al 2.55 -1.03 1.09", "Al -0.77 0.39 -2.04", "Al -0.62 -2.38 -1.49", "Al 2.41 1.74 0.55", "Al 2.69 0.52 -2.48"]}, "Bader_charges_and_volumes_in_r²SCAN": "Sb -0.74 e and 23.5 Å³; O -1.63 e and 11.6 Å³", "elastic_dipole_eV": {"r²SCAN": [41.8, 23.1, 69.4, -7.5, -13.2, 3.0], "HSE06": [40.9, 22.7, 69.0, -7.5, -13.1, 3.0], "PBEsol": [38.1, 22.6, 61.2, -7.1, -11.3, 2.5]}, "relaxation_volume_Å3": {"r²SCAN": 33.8, "HSE06": 33.3, "PBEsol": 32.4}, "relaxation_volume_with_the_Fermi_level_at_the_conduction_band_Å3": {"r²SCAN": 26.7, "HSE06": 26.1, "PBEsol": 25.2}}, "hop": {"largest_moves_between_its_ends": "Sb by (0.7, -1.4, 0.1) Å, Al by (0.3, -0.1, 0.8) Å and Al by (0.3, -0.1, 0.8) Å", "barrier_eV": {"r²SCAN": 0.32, "HSE06": 0.33, "PBEsol": 0.37}, "migration_dipole_eV": {"r²SCAN": [3.2, 1.8, 8.8, -7.5, 0.5, 3.0], "HSE06": [3.2, 2.1, 9.0, -7.5, 0.6, 3.0], "PBEsol": [2.2, 3.6, 6.4, -7.1, 1.3, 2.5]}, "migration_volume_Å3": {"r²SCAN": 3.4, "HSE06": 3.5, "PBEsol": 3.1}, "slopes_of_the_barrier": {"meV_per_%_of_biaxial_strain": {"(0 0 1)": {"r²SCAN": -7, "HSE06": -10, "PBEsol": -25}}, "meV_per_%_of_strain_under_uniaxial_stress": {"[1 0 0]": {"r²SCAN": -3, "HSE06": -2, "PBEsol": 3}}}, "classical_rates_with_an_assumed_prefactor_of_1e13_per_s": {"at_400_°C": {"log10_of_hops_per_s": {"r²SCAN": 10.6, "HSE06": 10.5, "PBEsol": 10.2}, "factor_at_1_GPa_of_pressure": {"r²SCAN": 0.7, "HSE06": 0.69, "PBEsol": 0.71}, "range_of_the_methods_in_decades": 0.3}}}, "agreement_of_the_methods": "Each of the defect's volumes and slopes has 3 methods. Of the 6 that aren't close to zero, they agree on every sign, and their range is a median 5% of the largest size.", "series_in_r²SCAN": {"hydrostatic_pressure": {"volume_change_%": [-1.5, 0.0, 1.5], "pressure_GPa": [3.14, 0.0, -2.97], "lowest_form": {"mean_distance_from_Sb_to_its_1_nearest_O_Å": [1.982, 1.987, 1.991]}, "saddle": {"mean_distance_from_Sb_to_its_2_nearest_O_Å": [2.121, 2.119, 2.12]}, "barrier_eV": [0.386, 0.322, 0.258]}, "biaxial_strain_on_(0 0 1)": {"strain_%": [-2.0, -1.0, 0.0, 1.0, 2.0], "stress_GPa": [-8.51, -4.3, 0.0, 4.27, 8.45], "volume_change_per_unit_strain": 1.5, "lowest_form": {"mean_distance_from_Sb_to_its_1_nearest_O_Å": [1.969, 1.977, 1.987, 2.0, 2.022]}, "saddle": {"mean_distance_from_Sb_to_its_2_nearest_O_Å": [2.098, 2.108, 2.119, 2.135, 2.156]}, "barrier_eV": [0.367, 0.335, 0.322, 0.319, 0.334]}, "uniaxial_stress_along_[1 0 0]": {"strain_%": [-1.0, 0.0, 1.0], "stress_GPa": [-2.09, 0.0, 2.14], "volume_change_per_unit_strain": 0.45, "lowest_form": {"mean_distance_from_Sb_to_its_1_nearest_O_Å": [1.984, 1.987, 1.988]}, "saddle": {"mean_distance_from_Sb_to_its_2_nearest_O_Å": [2.125, 2.119, 2.117]}, "barrier_eV": [0.322, 0.322, 0.317]}}, "run_times": ["r²SCAN relaxation and search for lower states of the perfect supercell, in the DFT code (190 atoms): 121 s on 8 vCPUs (AMD EPYC).", "r²SCAN relaxation and search for lower states, in the DFT code (191 atoms): 165 s on 8 vCPUs (AMD EPYC 9755).", "r²SCAN relaxations and searches for lower states under strain of the perfect supercell, in the DFT code, 3 runs (190 atoms): 175 to 450 s each on 8 vCPUs (AMD EPYC).", "r²SCAN relaxations and searches for lower states under strain, in the DFT code (191 atoms): 1,228 s on 8 vCPUs (AMD EPYC 9755).", "r²SCAN saddle search and search for lower states, in the DFT code (191 atoms): 1,083 s on 8 vCPUs (AMD EPYC 9755).", "r²SCAN saddle searches and searches for lower states under strain, in the DFT code (191 atoms): 1,190 s on 8 vCPUs (AMD EPYC 9755).", "HSE06 relaxation and search for lower states of the perfect supercell, in the DFT code (190 atoms): 25 s on one H200.", "HSE06 relaxation and search for lower states, in the DFT code (191 atoms): 26 s on one H100.", "HSE06 saddle search and search for lower states, in the DFT code (191 atoms): 26 s on one H100.", "PBEsol relaxation and search for lower states of the perfect supercell, in the DFT code (190 atoms): 55 s on 8 vCPUs (AMD EPYC).", "PBEsol relaxation and search for lower states, in the DFT code (191 atoms): 111 s on 8 vCPUs (AMD EPYC 9755).", "PBEsol saddle search and search for lower states, in the DFT code (191 atoms): 90 s on 8 vCPUs (AMD EPYC 9755)."]}